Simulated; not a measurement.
{"formula": "Sr2MgIr4Sn3", "space_group": "P-4m2", "property": "Mössbauer parameters", "of": {"nucleus": "119Sn"}, "method": {"name": "r²SCAN", "program": "dft", "known_error": "In our tests its isomer shifts missed 27 measured ones by 0.12 mm/s on average, and its splittings were typically a quarter off, and too large for tin(II)."}, "notes": ["The parameters are for atoms at rest. Velocities are for the γ ray of 23.87 keV. The splitting has the sign of eQVzz, for the excited level's tabulated quadrupole moment Q of −132 mb (Stone, IAEA, INDC(NDS)-0833, 2021). A site's number counts its element's sites in the structure's order.", "The isomer shift is against CaSnO₃ or SnO₂, from the density at the nucleus by a straight line that is fitted to the measured shifts of 27 sites. How well it ranks similar crystals hasn't been tested.", "Spin–orbit coupling is left out, which can move the gradients at and beside Ir and Sn. In our tests it moved some heavy elements' by next to nothing, and Bi's in Bi₂Se₃ by over half."], "structure": {"cell": {"a": 4.417, "c": 11.161}, "sites": [["Sr", "2g", 0, 0.5, 0.2528], ["Mg", "1a", 0, 0, 0], ["Ir", "1c", 0.5, 0.5, 0.5], ["Ir", "1d", 0, 0, 0.5], ["Ir", "2g", 0, 0.5, 0.8651], ["Sn", "1b", 0.5, 0.5, 0], ["Sn", "2g", 0, 0.5, 0.6279]], "relaxed_in": "r²SCAN", "starting_structure": "a calculated one from the Alexandria database"}, "values": {"sites": {"Sn1": {"isomer_shift_mm_per_s": 1.58, "quadrupole_splitting_mm_per_s": 0.14, "Vzz_1e21_V_per_m2": -1.63, "asymmetry": 0, "Vzz_axis": "along c"}, "Sn2": {"isomer_shift_mm_per_s": 1.53, "quadrupole_splitting_mm_per_s": 0.54, "Vzz_1e21_V_per_m2": -6.54, "asymmetry": 0.0, "Vzz_axis": "along c (towards a neighbouring Ir)"}}, "mean_isomer_shift_mm_per_s": 1.54}, "ground_state": {"method": "r²SCAN", "program": "dft", "energy_above_hull_meV_per_atom": 25, "magnetic_order": "none"}, "notes_on_the_results": {"notes": ["By Löwdin's projections, Sn1's valence shell holds 1.40 s and 2.92 p electrons, of which the p orbital along the axis of Vzz holds 0.94 electrons, and the two across it 0.99 each on average; Sn2's valence shell holds 1.30 s and 2.82 p electrons, of which the p orbital along the axis of Vzz holds 0.97 electrons, and the two across it 0.93 each on average. These counts move charge from anions to cations, so they compare only between sites with like neighbours, and to about 0.03 electron. In our tests an imbalance of under 0.2 electron followed the gradient poorly. In a few test crystals an s electron was worth about +3.6 mm/s of shift, and a p electron −0.4."]}, "run_times": {"this_property": ["r²SCAN single point with electric field gradients (10 atoms, 1,690 k-points): 29 s on 16 vCPUs (AMD EPYC).", "r²SCAN single point with electric field gradients (10 atoms, 800 k-points): 58 s on 4 vCPUs (AMD EPYC).", "r²SCAN single point (10 atoms, 384 k-points): 37 s on 4 vCPUs (AMD EPYC).", "Together these used 14 vCPU-minutes."]}}